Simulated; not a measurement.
{"formula": "CsRbPaO4", "space_group": "I4mm", "property": "electric field gradients and quadrupole couplings", "method": {"name": "r²SCAN", "program": "dft", "known_error": "In our tests on 74 crystals, none a known magnet or with a U, 83 quadrupole couplings lay typically 10% from the measured ones, but small ones can be far off, and in four salts with nearly degenerate d orbitals Fe's Mössbauer splittings were mostly 1.6 to 3 times too large."}, "notes": ["The gradients are for atoms at rest. Vzz is the tensor's principal value of largest size. A coupling is the size of eQVzz/h, for the isotope's tabulated quadrupole moment Q (Stone, IAEA, INDC(NDS)-0833, 2021). A site's number counts its element's sites in the structure's order.", "Spin–orbit coupling is left out, which can move the gradients at and beside Pa. In our tests it moved some heavy elements' by next to nothing, and Bi's in Bi₂Se₃ by over half.", "The gradients are those of the magnetic state, whose order, uneven filling of the orbitals or slight distortion can give a site a gradient or an asymmetry that the structure's symmetry forbids. Where it makes a site's atoms differ, the largest is given. An NQR line leaves out the hyperfine field of that order, which would split it.", "The remaining notes are on the crystal's structure and ground state.", "Few compounds of Pa have been made, so a missing competing phase is likelier than usual.", "Without a U, r²SCAN can turn an insulating oxide or halide with moments into a metal.", "r²SCAN can give a metal moments that are too large, or that the real one lacks, and can choose the wrong order."], "caution": "Some of these results are doubtful; see the notes after them.", "values": {"sites": {"Cs": {"Vzz_1e21_V_per_m2": -0.24, "asymmetry": 0.0, "isotope": "133Cs", "quadrupole_coupling_size_MHz": 0.02, "highest_NQR_line_MHz": 0.004}, "Rb": {"Vzz_1e21_V_per_m2": 0.37, "asymmetry": 0.0, "Vzz_axis": "along c (towards a neighbouring O)", "isotope": "87Rb", "quadrupole_coupling_size_MHz": 1.2, "highest_NQR_line_MHz": 0.601}, "Pa": {"Vzz_1e21_V_per_m2": null}, "O1": {"Vzz_1e21_V_per_m2": 7.62, "asymmetry": 0.0, "isotope": "17O", "quadrupole_coupling_size_MHz": 4.72, "highest_NQR_line_MHz": 1.41}, "O2": {"Vzz_1e21_V_per_m2": 7.43, "asymmetry": 0.0, "isotope": "17O", "quadrupole_coupling_size_MHz": 4.6, "highest_NQR_line_MHz": 1.38}, "O3": {"Vzz_1e21_V_per_m2": 1.61, "asymmetry": 0.38, "isotope": "17O", "quadrupole_coupling_size_MHz": 0.994, "highest_NQR_line_MHz": 0.29}}}, "structure": {"cell": {"a": 4.457, "c": 14.525}, "sites": [["Cs", "2a", 0, 0, 0], ["Rb", "2a", 0, 0, 0.3064], ["Pa", "2a", 0, 0, 0.6589], ["O", "2a", 0, 0, 0.5205], ["O", "2a", 0, 0, 0.797], ["O", "4b", 0, 0.5, 0.1607]], "relaxed_in": "r²SCAN", "starting_structure": "a calculated one from the Alexandria database"}, "ground_state": {"method": "r²SCAN", "program": "dft", "energy_above_hull_meV_per_atom": 68, "magnetic_order": "antiferromagnetic", "kind_of_order_is_decided_in_this_method": false}, "notes_on_the_results": {"notes": ["In 10²¹ V/m², Vzz comes out as +106 (asymmetry 0.00) at Pa. That isn't given as a value, since the f shell may be partly filled, and this calculation can't be relied on for which of its orbitals are filled.", "At Cs, O1, O2 and O3, a coarser mesh of k-points may change the gradient by up to a quarter, or by 0.04 × 10²¹ V/m² where it is small.", "The remaining notes are on the crystal's structure and ground state.", "The magnetic order is undecided, since the lowest states are too close to rank with confidence.", "Spin–orbit coupling takes the ground state's density of states at the Fermi level from 0.23 to 0.52 per eV per atom. So large a change may come from a sharp peak, and is then unreliable.", "The moments vanish in a run with spin–orbit coupling, so the magnetic order that is given may exist only without it."]}, "run_times": {"this_property": ["r²SCAN single point with electric field gradients, 2 runs (14 atoms, spin-polarised): 74 s (324 k-points) and 82 s (588 k-points) on 16 vCPUs (Intel Xeon)."]}}